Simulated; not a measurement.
{"formula": "Rh2GaAl", "space_group": "P4/mmm", "property": "plasma frequency and Fermi velocity", "method": {"name": "r²SCAN", "program": "The DFT code and BoltzTraP2 26.3.1", "known_error": "In our tests on 28 metals, its plasma frequencies missed the measured ones by 13% in the median and were mostly too high, most of all in the magnets Fe and FeSn, at 1.7 and 2.6 times the measured."}, "notes": ["BoltzTraP2 interpolated the bands from 6060 irreducible k-points. The sums over the Fermi surface are at 300 K, without spin–orbit coupling. The plasma frequency is Drude's, unscreened. All electrons are taken to have one mean free path λ, which isn't calculated. Correlations that make electrons heavier are left out."], "structure": {"cell": {"a": 2.991, "c": 5.972}, "sites": [["Rh", "2g", 0, 0, 0.2511], ["Ga", "1c", 0.5, 0.5, 0], ["Al", "1d", 0.5, 0.5, 0.5]], "relaxed_in": "r²SCAN", "starting_structure": "a calculated one from the Alexandria database"}, "values": {"plasma_frequency_eV": 4.98, "rms_fermi_velocity_1e5_m_per_s": 7.03, "resistivity_times_mean_free_path_1e-16_ohm_m2": 16.5, "lowest_plasma_frequency_eV": 4.66, "highest_plasma_frequency_eV": 5.14, "resistivity_times_mean_free_path_along_best_axis_1e-16_ohm_m2": 15.7, "resistivity_times_mean_free_path_along_worst_axis_1e-16_ohm_m2": 18.4}, "ground_state": {"method": "r²SCAN", "program": "dft", "energy_above_hull_meV_per_atom": 0, "magnetic_order": "none"}, "notes_on_the_results": {"notes": ["The plasma frequency is 5.14 eV in the ab plane and 4.66 along c, with a root mean square of 4.98. On their own k-mesh, these sums have 0.26 states per eV and atom at the Fermi level.", "The resistivity times λ is 15.7 × 10⁻¹⁶ Ω m² in the ab plane and 18.4 along c, with a harmonic mean of 16.5."]}, "run_times": {"this_property": ["r²SCAN single point with band energies, 7 runs (4 atoms, 810 k-points): from 5 s (bands at 320 k-points) to 14 s (bands at 846 k-points) on 4 vCPUs (AMD EPYC), summing to 65 s.", "r²SCAN single point with band energies, 4 runs (4 atoms, 810 k-points): from 10 s (bands at 2,020 k-points) to 11 s (bands at 2,176 k-points) on 16 vCPUs (AMD EPYC), summing to 41 s.", "BoltzTraP2, band interpolation and Boltzmann transport, 4 runs (4 atoms, 4 bands): from 8 s (135 irreducible k-points) to 36 s (2,176 irreducible k-points) on 4 vCPUs (Intel Xeon), summing to 67 s.", "BoltzTraP2, band interpolation and Boltzmann transport (4 atoms, 4 bands, 6,060 irreducible k-points): 2.8 min on 32 vCPUs (Intel Xeon).", "Together these used 1.8 vCPU-hours."]}}